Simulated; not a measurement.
{"formula": "ZnGeO3", "space_group": "R3c", "property": "point defect", "of": {"defect": "O vacancy"}, "method": {"name": "DD-RSH-CAM supercell at one k-point, with the atoms held where r²SCAN left them after a search in PBEsol, and corrected for its size", "program": "VASP 6.6.1, with our DFT code for the band gap and the permittivities, and pydefect 0.10.1 for the correction", "known_error": "Seven anion vacancies' levels were 0.2 eV from measured ones on average."}, "notes": ["Charges from +2 to 0 were calculated, in a supercell of 80 atoms whose images lie 10.0 Å apart. There, at one mean-value k-point, away from Γ, VASP relaxed seven defect structures with PBEsol, and then, with r²SCAN, the best at each charge that the defect held. A relaxation stops, often at its first step in the second functional, once it is predicted to gain under 4 meV more in the first or 8 meV in the second, and that gain is counted. One that runs out of steps may have up to 50 meV left. The size correction (after Kumagai and Oba) uses a static permittivity of 14 to 26 by axis.", "In our tests on nine oxides of Zn, Cd or main-group metals, DD-RSH-CAM's gap was always wider than the measured one, by 0.7 eV on average. So this gap may be too wide, and levels may lie nearer one edge or both than is given.", "The remaining notes are on the crystal's structure and ground state.", "The gap of an oxide of Zn, Cd, In or tetravalent Sn in r²SCAN is often half the real one."], "caution": "Some of these results are doubtful; see the notes after them.", "structure": {"cell": {"a": 5.016, "c": 13.051}, "sites": [["Zn", "6a", 0, 0, 0], ["Ge", "6a", 0, 0, 0.2238], ["O", "18b", 0.0542, 0.345, 0.2967]], "relaxed_in": "r²SCAN", "starting_structure": "a calculated one from the Open Quantum Materials Database"}, "values": {"host_band_gap_eV": 4.96, "stable_charges": [2, 0], "further_charges_may_be_stable": true, "transition_levels": [{"charges": "+2/0", "above_valence_band_eV": 3.81, "below_conduction_band_eV": 1.15}]}, "ground_state": {"method": "r²SCAN", "program": "our DFT code", "energy_above_hull_meV_per_atom": 81, "magnetic_order": "none"}, "notes_on_the_results": {"notes": ["VASP then ran DD-RSH-CAM on three of the defect's structures and on the perfect cell, with the atoms held. Those are the states that were stable in r²SCAN or might become so, and the hybrid hasn't tested any other charge. The valence-band top is the perfect cell's highest level, moved by r²SCAN's step from its k-point to the true top, and the gap of 5.0 eV is DD-RSH-CAM's by our DFT code. DD-RSH-CAM's share of exact exchange falls from 100% at short range to 23% at long range, which is the inverse of the crystal's electronic permittivity, and is half way between at 0.3 Å.", "As the Fermi level rises through the gap, the defect's charge goes from +2 to 0. (+2/0) lies 3.81 eV above the valence-band top and 1.15 eV below the conduction-band bottom. It takes more than one electron at once (negative U), and there the charge +1 lies 0.12 eV higher. No negative state was found to be stable in the gap.", "Counting from the valence-band top, the study from r²SCAN's energies, in HSE06's gap of 3.7 eV, has (+2/0) at 2.74 eV. That puts (+2/0) 0.94 eV below HSE06's conduction-band bottom.", "At a charge of +2, its 2 nearest Ge (at first 1.87 to 1.95 Å away) move about 0.25 Å outwards, and its 2 nearest Zn (at first 1.97 to 2.28 Å away) move about 0.15 Å outwards. At a charge of 0, its 2 nearest Ge (at first 1.87 to 1.95 Å away) move by up to 0.1 Å outwards and 0.3 Å inwards, and its 2 nearest Zn (at first 1.97 to 2.28 Å away) move by up to 0.1 Å outwards and 0.2 Å inwards.", "No run was made at a negative charge, since the search stops where PBEsol shows no level of the defect's own for more electrons, so such a state isn't ruled out.", "The remaining notes are on the crystal's structure and ground state.", "Another structure of this formula, one from the Materials Project in space group R-3, lies 65 meV per atom below the crystal."]}, "run_times": {"this_property": ["Our DFT code, r²SCAN DFPT permittivity and Born charges with their ground state (10 atoms, 162 k-points, further k-points of its own for the field's response): 9 s on 16 vCPUs (AMD EPYC).", "Our DFT code, RPA@r²SCAN dielectric matrix at one q-point with its ground state (10 atoms, 9 k-points, 851 empty bands, 150 eV screening cutoff): 18 s on 4 vCPUs (AMD EPYC).", "Our DFT code, DD-RSH-CAM single point (10 atoms, 98 k-points): 17 s on 16 vCPUs (AMD EPYC).", "Our DFT code, DD-RSH-CAM's screened stand-in single point with band energies (10 atoms, 98 k-points, bands at 1 k-point): 28 s on 16 vCPUs (AMD EPYC).", "Our DFT code, r²SCAN single point (10 atoms, 98 k-points): 5 s on 4 vCPUs (Intel Xeon 6975P-C).", "Our DFT code, HSE06 single point (10 atoms, 98 k-points): 15 s on 16 vCPUs (AMD EPYC).", "Our DFT code, r²SCAN single point with band energies (10 atoms, 6×6×6 k-mesh, bands at 4 k-points): 7 s on 4 vCPUs (AMD EPYC).", "Our DFT code, r²SCAN DFPT Γ-point phonons, permittivity and Born charges with their ground state (10 atoms, 162 k-points, further k-points of its own for the field's response): 2.2 min on 4 vCPUs (AMD EPYC 7R43).", "pydefect, finite-size charge corrections, 8 runs: 2 s each on 4 vCPUs (Intel Xeon), summing to 16 s.", "Its runs, timed or not, include those on the perfect crystal, and the semilocal search for the defect's structures."]}}